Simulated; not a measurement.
{"formula": "NbVMn2", "space_group": "Pmma", "property": "Bader charges", "method": {"name": "r²SCAN, with Bader's analysis of the density", "program": "our DFT code", "known_error": "In our tests on over 100 crystals, our DFT code's and VASP's mean charges of an element differed by 0.01 e in the median, and by about 0.3 e at most, in perchlorates, where our DFT code's match a calculation with all the electrons."}, "notes": ["Sites are numbered by element in the order of the structure's list, and are given only where an element's atoms differ by 0.05 e or more.", "A Bader charge is not an oxidation state: in a salt it's usually smaller, and in an alloy it also counts how the atoms share the space.", "Our own script averages the atoms' charges, and gives any maximum of the density on a bond between two like atoms of a non-metal or metalloid to those atoms.", "Electrons between the atoms, as in an electride, count as an atom's unless the density has a maximum there.", "The remaining notes are on the crystal's structure and ground state.", "r²SCAN can give a metal moments that are too large, or that the real one lacks, and can choose the wrong order."], "values": {"mean_charges_e": {"Nb": 0.5, "V": 0.59, "Mn": -0.55}, "charges_of_unlike_sites_e": {"Mn1": -0.52, "Mn2": -0.58}, "mean_basin_volumes_Å3": {"Nb": 15.6, "V": 12.0, "Mn": 14.9}}, "structure": {"cell": {"a": 4.297, "b": 3.038, "c": 8.782}, "sites": [["Nb", "2e", 0.25, 0, 0.1269], ["V", "2e", 0.25, 0, 0.6224], ["Mn", "2f", 0.25, 0.5, 0.3838], ["Mn", "2f", 0.25, 0.5, 0.8641]], "relaxed_in": "r²SCAN", "starting_structure": "a calculated one from the Alexandria database"}, "ground_state": {"method": "r²SCAN", "program": "our DFT code", "energy_above_hull_meV_per_atom": 82, "magnetic_order": "ferrimagnetic"}, "run_times": {"this_property": ["Our DFT code, r²SCAN single point with Bader charges (8 atoms, 792 k-points, spin-polarised): 33 s on 16 vCPUs (Intel Xeon)."]}}